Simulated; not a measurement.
{"formula": "NdIr2Si2", "space_group": "P4/nmm", "property": "optical response and colour of a metal", "method": {"name": "r²SCAN", "program": "our DFT code", "known_error": "In our tests on 21 metals, its reflectance near 633 nm missed the measured one by 4 percentage points in the median, but by 19 to 28 in copper, TiN and AuAl₂, and in an earlier test by 38 in VN."}, "notes": ["The spectrum is that of independent particles, without local fields or spin–orbit coupling. The free electrons' damping isn't calculated, but taken as 0.1 eV. The transitions between bands are smeared by 0.1 eV, and their lifetimes, which would smooth peaks and dips, are left out.", "A reflectance is a flat surface's at normal incidence, and the colour is that of its mirror reflection in daylight. They and ε are means over polarisations. The film is free-standing and has that mean ε, and the sunlight is AM1.5G. The sphere is far smaller than the wavelength, and a value for a range is a mean over photon energy.", "The 4f electrons of Nd are held in the core, so every transition from or to them is missing.", "The lowest plasmon is taken as the first energy at which ε₁ rises through zero with an ε₂ under 2, or under 5 if that zero is sharp. The strongest peak of energy loss can lie far higher. Over 8 eV ε₁ often grazes zero, so the plasmon can be many eV wide, and another zero could have counted. Its energy hasn't been tested against measurement.", "The remaining notes are on the crystal's structure and ground state.", "A real form can lie above another if it is made at high pressure or temperature. DFT can also misrank two forms, as r²SCAN puts rutile above anatase, and hcp Co above bcc.", "Nd is calculated as trivalent, with its 4f electrons held in the core, so their moment and levels are left out. Its PAW file is pslibrary's, regenerated with an added f projector that was set by agreement with VASP.", "The ground state's values with spin–orbit coupling are our DFT code's without it, plus the changes that VASP finds in r²SCAN, since our DFT code can't add it with our PAW files that hold 4f electrons in the core."], "caution": "The crystal's structure or ground state is in some doubt; see the notes after the results.", "values": {"unscreened_plasma_energy_of_free_electrons_eV": 4.15, "least_unscreened_plasma_energy_over_polarisations_eV": 2.34, "polarisation_of_plasmon_and_onset": "across c", "lowest_plasmon_eV": 18.24, "interband_onset_eV": null, "reflectance_percent": {"450 nm": 43, "550 nm": 51, "633 nm": 52, "650 nm": 54}, "permittivity_at_633_nm": {"ε1": -1.2, "ε2": 15}, "interband_ε2": {"0.5 eV": 40, "0.75 eV": 33, "1 eV": 34, "1.25 eV": 26, "1.5 eV": 19, "2 eV": 14, "3 eV": 11, "5 eV": 9.2}, "plasmonic_quality_−ε1/ε2_at_633_nm": 0.08, "colour_CIELAB": {"L*": 76, "a*": -3, "b*": 7, "C*": 7}, "sunlight_absorbed_by_an_opaque_piece_percent": 45, "daylight_through_a_10_nm_film_percent": 28, "width_of_hyperbolic_range_eV": 0.0, "absorption_of_a_small_sphere_in_water_um2_per_um3": {"400 to 700 nm": 17, "700 to 1350 nm": 6.1}, "mean_interband_ε2_from_800_to_2500_nm": 30}, "structure": {"origin_choice": 2, "cell": {"a": 4.169, "c": 9.868}, "sites": [["Nd", "2c", 0.25, 0.25, 0.2554], ["Ir", "2a", 0.75, 0.25, 0], ["Ir", "2c", 0.25, 0.25, 0.6266], ["Si", "2b", 0.75, 0.25, 0.5], ["Si", "2c", 0.25, 0.25, 0.8711]], "relaxed_in": "r²SCAN", "starting_structure": "a calculated one from the Materials Project"}, "ground_state": {"method": "r²SCAN", "program": "our DFT code", "energy_above_hull_meV_per_atom": 26, "magnetic_order_without_4f_moments": "none"}, "notes_on_the_results": {"notes": ["The free electrons' plasma energy is 4.15 eV (4.8 across c and 2.3 along c). The plasmon is given for light polarised across c, where the crystal conducts best. That polarisation's ε₁ first rises through zero at 1.39 eV, but with an ε₂ of 16 that is too damped to count as a plasmon. The lowest zero that is sharp, or has little loss, is the plasmon at 18.24 eV.", "Up to 8 eV, the mean ε₂ of the transitions between bands has a local peak of 11 at 4.5 eV. For light polarised across c, the ε₂ of the transitions between bands is already over 1 at 0.3 eV, the lowest energy that is looked at, so no onset is given. A clear window, in which it stays under 1 just above the plasmon, is looked for only where the plasmon lies under 5 eV.", "At 633 nm, by axis, ε is 2.7 + 15i across c and −9.0 + 16i along c. Depending on the polarisation, it reflects 46% across c and 64% along c, a contrast of 18 points.", "Between 0.5 and 5 eV, a small sphere of it in water absorbs with its most prominent peak at 3.64 eV, where its cross-section for each volume is 36 μm² per μm³ and ε is 0.71 + 8.0i for the polarisation that absorbs most. By 5 eV that cross-section has risen further, to 44. The sphere's plasmon needs ε₁ near −3.5 and a small ε₂.", "From 0.3 eV, the lowest energy that is looked at, to 1.03 eV, ε₁ is negative for one polarisation and positive for another, and that is the widest of several such stretches. But to count as hyperbolic it has to be larger in size than ε₂ in both, and no such range is 0.05 eV wide. Within that stretch it comes nearest at 0.48 eV, where ε is −67 + 51i across c and 36 + 59i along c.", "The remaining notes are on the crystal's structure and ground state.", "The crystal lies 26 meV per atom above another structure of this formula, one from the Materials Project in space group I4/mmm."]}, "run_times": {"this_property": ["Our DFT code, r²SCAN single point with independent-particle optics (10 atoms, 384 k-points, 192-point k-mesh for the optics, 138 bands, k·p interpolation between the k-points): 62 s on 4 vCPUs (AMD EPYC)."]}}